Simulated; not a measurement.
{"formula": "Ac3ScRh2O9", "space_group": "P-3m1", "property": "refractive index and optical absorption", "method": {"name": "r²SCAN by independent particles, moved to HSE06's gap, without excitons, local fields, phonons or spin–orbit coupling", "program": "dft"}, "notes": ["If this gap lies between the filled and the empty d levels of Rh, excitations within that shell can absorb light far below it.", "The onsets share the error of HSE06's gap. In our tests on 13 compounds of Ru, Rh or Os without moments, to which it gave under 2.3 eV, HSE06's gap was always wider than the measured one, by 0.35 eV on average.", "The remaining notes are on the crystal's structure and ground state.", "In our tests on compounds of Rh, Ir, Pd, Pt or Au with oxygen or a halogen, the gap in r²SCAN was typically 30 to 50% narrower than HSE06's, which may itself be too wide."], "caution": "Some of these results are doubtful; see the notes after them.", "structure": {"cell": {"a": 5.697, "c": 7.002}, "sites": [["Sc", "1a", 0, 0, 0], ["Rh", "2d", "1/3", "2/3", 0.3298], ["Ac", "1b", 0, 0, 0.5], ["Ac", "2d", "1/3", "2/3", 0.8191], ["O", "3f", 0.5, 0, 0.5], ["O", "6i", 0.1677, 0.8323, 0.1692]], "relaxed_in": "r²SCAN", "starting_structure": "a calculated one from the Alexandria database"}, "values": {"refractive_index_at_long_wavelengths": 2.26, "electronic_permittivity": 5.1, "refractive_index_at_589_nm": 2.32, "birefringence_at_long_wavelengths": 0.002, "birefringence_at_589_nm": 0.002, "abbe_number": 26, "onset_of_direct_absorption_at_1_per_μm_eV": 3.35, "onset_above_band_gap_eV": 0.38, "onset_of_direct_absorption_at_10_per_μm_eV": 4.56, "direct_absorption_at_589_nm_per_μm": 0, "efficiency_of_an_ideal_solar_cell_0.5_μm_thick_by_direct_absorption_percent": 2.5}, "ground_state": {"method": "r²SCAN", "program": "dft", "energy_above_hull_meV_per_atom": 32, "magnetic_order": "none"}, "notes_on_the_results": {"notes": ["The shift to HSE06's gap, of 1.54 eV, is probably set by d or f levels. It would then be false for the other transitions, and this spectrum far from the real one.", "Every transition is moved up by 1.54 eV, which makes the least direct gap 2.97 eV, as in HSE06. That is also its band gap.", "The transition across r²SCAN's least direct gap, at Γ, is forbidden or nearly so: its Kane energy 2|p|²/m is under 0.01 eV. The first transition at that point whose mean Kane energy is 1 eV or more lies 2.14 eV higher.", "Direct absorption that is under 1 per μm, but can still matter in a thick piece, begins at the least direct gap of 2.97 eV.", "Some polarisation reaches 1 per μm at 3.26 eV, and at 3.41 eV all of them do, a spread of 0.14 eV. By axis, it is first reached at 3.26 eV across c and 3.41 eV along c.", "Up to 10 eV, the mean ε₂, smoothed by 0.1 eV, has peaks of 0.90 at 4.5 eV, 6.2 at 6.0 eV, 6.9 at 7.9 eV and 5.8 at 9.6 eV.", "Sunlight (AM1.5G) offers 2.0 mA/cm² above the band gap of 2.97 eV, of which a film 500 nm thick on a mirror, with no reflection at its front, absorbs 1.0. With only the radiative loss of a perfect absorber with that gap, a film's efficiency would be 2.5%. That is as uncertain as the absorption near the edge.", "The shift exceeds the gap that it corrects, so the strength of the absorption near the edge is uncertain."], "on_the_method": {"known_error": "In our test on pyrite, in which so large a shift was set by d levels, this method put the edge of absorption over 1 eV too high."}}, "run_times": {"this_property": ["HSE06 single point with band energies (15 atoms, 100 k-points, bands at 5 k-points): 54 s on 32 vCPUs (Intel Xeon).", "r²SCAN single point with independent-particle optics, 2 runs (15 atoms, 100 k-points): 24 s (1 k-point for the optics, 71 empty bands) and 26 min (95 empty bands, k·p interpolation between the k-points) on 4 vCPUs (Intel Xeon).", "Together these used 2.2 vCPU-hours."]}}